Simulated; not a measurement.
{"formula": "MgSiAsP", "space_group": "I2_12_12_1", "property": "relaxed structure and formation energy", "method": {"name": "r²SCAN", "program": "dft", "known_error": "On compounds other than oxides and halides in our tests, it missed measured formation enthalpies by 0.06 eV per atom and volumes by 1.6% on average. Its competing phases and elements may have used any of our builds. Put on one zero, their energies agreed within 0.13 meV per atom in nine of ten, but about one magnetic run in fifty ended in another state."}, "notes": ["A learned potential took the relaxation's first steps, and DFT finished it. No distortion of lower symmetry was looked for, except any that an order of spins or orbitals brings, so the crystal may be unstable against one.", "The hull is built from a list of measured and predicted phases of these elements, in the same method. Most of those were relaxed by a learned potential and then loosely by DFT, which in a few left the potential's cell as it was.", "The formation energy is relative to hcp Mg, diamond Si, black As (not its usual form) and black P (measured enthalpies usually start from red P or else from white P, which lies higher).", "Our list of phases has no other structure of this formula, so none was compared.", "The gap in r²SCAN is typically 20 to 30% too narrow, by our tests."], "values": {"formation_energy_eV_per_atom": -0.469, "energy_above_hull_meV_per_atom": 5, "cohesive_energy_eV_per_atom": 3.63, "band_gap_eV": 1.56, "gap_is_direct": true, "least_direct_gap_eV": 1.56, "density_g_per_cm3": 2.98, "volume_Å3_per_atom": 22.08, "magnetic_order": "none", "dimensions_of_bonding": 3, "is_polar": false, "nearest_neighbours_Å": {"Si–P": 2.26, "Si–As": 2.35, "Mg–P": 2.56}, "neighbours": {"Mg": "2 P at 2.56 Å and 2 As at 2.60 Å [MgP₂As₂ tetrahedron, angles 103 to 123°]", "Si": "2 P at 2.26 Å and 2 As at 2.35 Å [SiP₂As₂ tetrahedron]", "As": "2 Si at 2.35 Å (116° apart) and 2 Mg at 2.60 Å", "P": "2 Si at 2.26 Å (116° apart) and 2 Mg at 2.56 Å"}, "shortest_distances_of_other_pairs_Å": {"Mg–Mg": 3.79, "Si–Si": 3.84, "Mg–Si": 3.84}, "lowest_mixture_of_other_formulas": [{"formula": "MgSiAs2", "space_group": "I-42d", "share_of_atoms": 0.5, "formation_energy_eV_per_atom": -0.421, "structure_is_from": "the Materials Project"}, {"formula": "MgSiP2", "space_group": "I-42d", "share_of_atoms": 0.5, "formation_energy_eV_per_atom": -0.527, "structure_is_from": "the Materials Project"}], "energy_above_that_mixture_meV_per_atom": 5}, "structure": {"cell": {"a": 5.78, "b": 5.853, "c": 10.44}, "sites": [["Mg", "4c", 0, 0.25, 0.1172], ["Si", "4c", 0, 0.25, 0.621], ["As", "4a", 0.2838, 0, 0.25], ["P", "4b", 0.25, 0.5452, 0]], "relaxed_in": "r²SCAN", "before_relaxation": {"source": "a calculated one, made by putting other elements into a structure from the Materials Project or the Crystallography Open Database and relaxing it with the learned potential PET-OMat", "space_group": "I2_12_12_1", "cell": {"a": 5.801, "b": 5.906, "c": 10.545}, "sites": [["Mg", "4c", 0, 0.25, 0.1153], ["Si", "4c", 0, 0.25, 0.6207], ["As", "4a", 0.2825, 0, 0.25], ["P", "4b", 0.25, 0.5461, 0]]}}, "notes_on_the_results": {"notes": ["Through its 2 As and 2 P, Mg shares corners with 4 Mg (Mg–P/As–Mg 95 to 102°) and 8 Si. Through its 2 As and 2 P, Si shares corners with 8 Mg and 4 Si (Si–P/As–Si 116°).", "No moments survive from a start with parallel spins.", "The band gap is direct, at Γ."]}, "run_times": {"relaxation_and_ground_state": ["r²SCAN single point, 2 runs (8 atoms): 7 s (245 k-points) and 11 s (72 k-points, spin-polarised) on 4 vCPUs.", "r²SCAN relaxation (8 atoms, 72 k-points, 6 steps): 11 s on 4 vCPUs (Intel Xeon 6975P-C).", "r²SCAN single point with band energies, 2 runs (8 atoms, 72 k-points): 8 s (bands at 4 k-points) and 14 s (bands at 76 k-points) on 4 vCPUs (AMD EPYC).", "Together these used 3.4 vCPU-minutes."]}}